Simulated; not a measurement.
{"formula": "Rb2VTe3", "space_group": "P-1", "property": "refractive index and optical absorption", "method": {"name": "r²SCAN+rVV10 by independent particles, moved to HSE06's gap, without excitons, local fields, phonons or spin–orbit coupling", "program": "dft", "known_error": "We have no test on magnets, and in our tests on 54 other crystals with direct gaps over 1.2 eV, it missed the refractive index measured below the gap by 3% on average."}, "notes": ["HSE06 can open a false gap in a magnetic chalcogenide, pnictide or intermetallic compound of V, Cr, Fe, Co or Ni that is really a metal, or make a real gap far too wide: in one of our tests three times the measured one.", "The onsets share the error of HSE06's gap. In our tests on 44 magnetic insulators of 3d metals, HSE06 missed the measured gap, mostly an edge of absorption, by 0.7 eV on average, and was usually too wide.", "Coordinates of k are in the reciprocal axes of the conventional cell.", "The remaining notes are on the crystal's structure and ground state.", "Without a U, the gap in r²SCAN+rVV10 of a compound with moments on an open d shell can be several times too narrow.", "r²SCAN+rVV10 can choose the wrong magnetic order, or give one to a crystal that really has none."], "caution": "Some of these results are doubtful; see the notes after them.", "structure": {"cell": {"a": 7.53, "b": 7.856, "c": 9.391, "alpha": 72.86, "beta": 70.05, "gamma": 68.83}, "sites": [["Rb", "2i", 0.0886, 0.1843, 0.1403], ["Rb", "2i", 0.368, 0.5352, 0.3135], ["V", "2i", 0.3724, 0.0499, 0.6728], ["Te", "2i", 0.146, 0.3626, 0.721], ["Te", "2i", 0.2789, 0.9257, 0.4891], ["Te", "2i", 0.3893, 0.8174, 0.9179]], "relaxed_in": "r²SCAN+rVV10", "starting_structure": "a calculated one from the Open Quantum Materials Database"}, "values": {"refractive_index_at_long_wavelengths": 2.42, "electronic_permittivity": 5.87, "refractive_index_at_589_nm": 2.63, "refractive_index_at_589_nm_by_polarisation": {"at 30° from c": 2.4, "at 10° from a": 2.46, "at 40° from b": 3.18}, "birefringence_at_long_wavelengths": 0.403, "birefringence_at_589_nm": 0.778, "abbe_number": null, "onset_of_direct_absorption_at_1_per_μm_eV": 1.57, "onset_above_band_gap_eV": 0.04, "onset_of_direct_absorption_at_10_per_μm_eV": 1.93, "direct_absorption_at_589_nm_per_μm": 12, "efficiency_of_an_ideal_solar_cell_0.5_μm_thick_by_direct_absorption_percent": 28.3}, "ground_state": {"method": "r²SCAN+rVV10", "program": "dft", "energy_above_hull_meV_per_atom": 27, "magnetic_order": "antiferromagnetic"}, "notes_on_the_results": {"notes": ["Every transition is moved up by 0.80 eV, which makes the least direct gap 1.56 eV, as in HSE06. The band gap in HSE06 is 1.53 eV, and without phonons nothing is absorbed between the two.", "The transition across r²SCAN+rVV10's least direct gap, at the zone-boundary point k = (0.5, 0, 0.5), is weak: its Kane energy 2|p|²/m is 0.06 eV, as a mean over polarisations. No transition at that point up to 3.0 eV higher has a mean Kane energy of 1 eV.", "Some polarisation reaches 1 per μm at 1.56 eV, and at 1.68 eV all of them do, a spread of 0.12 eV. The first polarisation lies at 26° from c and the last at 14° from b, 87° apart.", "Up to 9 eV, the mean ε₂, smoothed by 0.1 eV, has peaks of 5.0 at 2.8 eV, 6.3 at 3.5 eV and 5.0 at 7.5 eV.", "Light of 589 nm lies above the direct gap, so the index there is the real part of a complex one, which we haven't tested and which can change fast with the wavelength. The mean index doesn't rise from 656 nm to 486, where it is 3.23 and 2.84, so it has no Abbe number.", "Sunlight (AM1.5G) offers 27.9 mA/cm² above the band gap of 1.53 eV, of which a film 500 nm thick on a mirror, with no reflection at its front, absorbs 24.9. With only the radiative loss of a perfect absorber with that gap, a film's efficiency would be 28.3%. That is as uncertain as the absorption near the edge.", "The shift exceeds the gap that it corrects, so the strength of the absorption near the edge is uncertain. Where that absorption is strong, the index is uncertain too, even at long wavelengths. In a magnet one shift for all transitions is crude, and those within an ion's own shell, which colour many such crystals, are missing. If p, d or f levels of Te form a band edge, spin–orbit coupling mixes them, which can brighten a weak or forbidden transition, though not one that parity forbids, and can shrink the spread between polarisations.", "The remaining notes are on the crystal's structure and ground state.", "The crystal's relaxation began in space group C2/m with 12 atoms in the primitive cell, and didn't keep that symmetry."]}, "run_times": {"this_property": ["HSE06 single point with band energies (12 atoms, 18 k-points, bands at 7 k-points, spin-polarised): 2.0 min on 16 vCPUs (Intel Xeon).", "r²SCAN+rVV10 single point with independent-particle optics (12 atoms, 90 k-points, 45-point k-mesh for the optics, 169 bands, k·p interpolation between the k-points, spin-polarised): 3.2 min on 16 vCPUs (Intel Xeon).", "r²SCAN+rVV10 single point with independent-particle optics (12 atoms, 90 k-points, 1 k-point for the optics, 32 empty bands, spin-polarised): 1.7 min on 16 vCPUs (AMD EPYC).", "Together these used 1.9 vCPU-hours."]}}